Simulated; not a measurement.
{"formula": "BaCrO4", "space_group": "Pnma", "property": "the elastic constants, and the bulk, shear and Young's moduli", "method": {"name": "small strains, starting from the crystal as relaxed in vdW-DF3-opt2", "program": "VASP 6.6.1", "run_in": "vdW-DF3-opt2", "as_run": ["VASP strained the relaxed crystal, in vdW-DF3-opt2."], "in_general": "The cell is strained slightly along each independent direction, its atoms are relaxed, and the elastic constants are read from the stresses, in the ground state's own method and magnetic order. The moduli are Hill's means for a dense polycrystal at 0 K. They say how a perfect crystal gives at first, and nothing of when it yields or breaks. Our DFT code, VASP or ABINIT gives the forces and stresses, and our own scripts fit the constants to them. Outside our DFT code they also relax the atoms, and they correct VASP's stress for its cutoff."}, "notes": ["VASP strained the relaxed crystal, in vdW-DF3-opt2."], "caution": "Some of these results are doubtful; see the notes after them.", "values": {"bulk_modulus_in_GPa": 55, "shear_modulus_in_GPa": 13, "Young's_modulus_in_GPa": 36}, "structure": {"cell": {"a": 9.075, "b": 5.499, "c": 7.3}, "sites": [["Ba", "4c", 0.1833, 0.25, 0.1565], ["Cr", "4c", 0.0585, 0.25, 0.6942], ["O", "4c", 0.1854, 0.25, 0.5336], ["O", "4c", 0.3901, 0.25, 0.8876], ["O", "8d", 0.0816, 0.0065, 0.8244]], "relaxed_in": "vdW-DF3-opt2", "starting_structure": "a calculated one from the Materials Project"}, "notes_on_the_results": {"notes": ["Elastic constants in GPa (atoms relaxed under strains of about 1%, x along a and y in the plane of a and b): C₁₁ = 93.1, C₁₂ = 49.9, C₁₃ = 38.6, C₂₂ = 73.9, C₂₃ = 26.7, C₃₃ = 108, C₄₄ = 1.3, C₅₅ = 29.7, C₆₆ = 18.4.", "A polycrystal, by Hill's mean: bulk modulus 55.3 GPa, shear modulus 12.9 GPa, Young's modulus 36.0 GPa, Poisson's ratio 0.39. The crystal is so anisotropic that the mean is only a rough guide, since Reuss's and Voigt's bounds put the shear modulus between 5.3 and 20.5 GPa. The stiffness against the strain ε₄ is so near zero that a small error could make the crystal unstable."], "on_the_method": {"caveats": ["The stiffness against the strain ε₄ is so near zero that a small error could make the crystal unstable."]}}, "run_times": {"this_calculation": ["The learned potential PET-OMat, finite-difference Hessian to precondition DFT's relaxation, 7 runs (24 atoms): 11 to 13 s each on 4 vCPUs (AMD EPYC), summing to 86 s.", "VASP, vdW-DF3-opt2 relaxation in a fixed cell for the elastic constants, 7 runs (24 atoms, 48 k-points): from 2.8 min (2 steps) to 21 min (8 steps) on 32 vCPUs, summing to 66 min.", "Together these used 35 vCPU-hours."]}}